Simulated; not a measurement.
{"formula": "ZnPdF6", "space_group": "R-3", "property": "surface energy and band edges", "of": {"face": "(0 0 0 1)", "termination": "half a plane of Zn, with 3 F at 1.16 Å beneath it as cut"}, "method": {"name": "r²SCAN on a slab, with HSE06 for the band edges that are marked so", "program": "dft", "known_error": "In our tests on ten faces, ionisation energies were on average 0.4 eV off in HSE06 and 0.8 in r²SCAN, and up to 1.1 and 1.7 too low (MgO), and seven faces' affinities 0.3 and 0.4 eV off on average, and up to 0.9 and 1.2; the surface energy is untested."}, "notes": ["The band edges are the crystal's own, and leave out the face's states in the gap.", "The cut leaves half of one plane on each side, and a face that ends in a whole plane can have very different values.", "The cut breaks 14.1 Zn–F (2.01 Å) bonds per nm², for the two new faces together.", "The slab is bare and stoichiometric. A learned potential (PET-OMat) chose its cut and starting positions, from which r²SCAN relaxed it, with its middle held. A reconstruction may have been missed.", "The remaining notes are on the crystal's structure and ground state.", "In our tests on compounds of Rh, Ir, Pd, Pt or Au with oxygen or a halogen, the gap in r²SCAN was typically 30 to 50% narrower than HSE06's, which may itself be too wide."], "caution": "Some of these results are doubtful; see the notes after them.", "structure": {"cell": {"a": 4.954, "c": 13.646}, "sites": [["Zn", "3a", 0, 0, 0], ["Pd", "3b", 0, 0, 0.5], ["F", "18f", 0.0102, 0.3594, 0.2485]], "relaxed_in": "r²SCAN", "starting_structure": "a measured one from the Crystallography Open Database", "slab": {"atoms": 80, "thickness_A": 22.7, "surface_cell": {"a": 4.95, "b": 8.58, "gamma": 90.0}}}, "values": {"surface_energy_J_per_m2": 0.67, "ionisation_energy_eV": 10.18, "electron_affinity_eV": 8.03, "ionisation_energy_hse06_eV": 11.59, "electron_affinity_hse06_eV": 7.73, "gap_at_face_eV": 1.18, "filled_surface_states_above_valence_top_eV": 0.97, "tensile_surface_stress_averaged_over_directions_N_per_m": -1.1, "outer_atoms_move_out_from_slab_middle_A": {"Zn": -1.95}}, "ground_state": {"method": "r²SCAN", "program": "dft", "energy_above_hull_meV_per_atom": 0, "magnetic_order": "none"}, "notes_on_the_results": {"notes": ["Relaxing forms new Zn–F bonds of 2.08 Å in place of severed ones.", "It moves Zn atoms by up to 1.9 Å, so the values are of a face that has rearranged, and may no longer end as it was cut."]}, "run_times": {"this_property": ["The learned potential PET-OMat, first guess at the structure, which DFT may not use (8 atoms): 12 s on 4 vCPUs (AMD EPYC).", "The learned potential PET-OMat, screening and relaxations of candidate slabs, 3 runs (at most 128 atoms): from 79 s (1 face) to 10 min (14 faces) on 16 vCPUs (AMD EPYC), summing to 13 min.", "r²SCAN relaxation in a fixed cell, 6 runs (cell with vacuum): from 12 s (24 atoms, 12 k-points, 6 steps) to 42 s (80 atoms, 8 k-points, 5 steps) on 16 vCPUs (AMD EPYC), summing to 2.9 min.", "r²SCAN single point, 8 runs (cell with vacuum): from 9 s (24 atoms, 20 k-points) to 36 s (80 atoms, 15 k-points) on 16 vCPUs (AMD EPYC), summing to 2.7 min.", "r²SCAN single point, 4 runs: from 7 s (8 atoms, 140 k-points) to 15 s (16 atoms, 90 k-points) on 4 vCPUs (AMD EPYC), summing to 51 s.", "r²SCAN single point with band energies, 3 runs (cell with vacuum): from 33 s (40 atoms, 20 k-points, bands at 38 k-points) to 82 s (80 atoms, 15 k-points, bands at 29 k-points) on 16 vCPUs (AMD EPYC), summing to 3.2 min.", "r²SCAN single point with band energies, 2 runs (8 atoms, bands at 1 k-point): 6 s (100 k-points) and 6 s (81 k-points) on 4 vCPUs (AMD EPYC).", "HSE06 single point with band energies (8 atoms, 100 k-points, bands at 1 k-point): 10 s on 16 vCPUs (AMD EPYC).", "HSE06 single point, 3 runs (cell with vacuum): from 2.3 min (24 atoms, 9 k-points) to 16 min (48 atoms, 6 k-points) on 16 vCPUs (AMD EPYC), summing to 29 min.", "Together these used 14 vCPU-hours.", "These runs were for 3 cuts of its faces together."]}}